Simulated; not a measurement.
{"property": "adsorption energy", "adsorbate": "CF2", "adsorbate_name": "difluorocarbene", "adsorbate_formula": "CF2", "surface": "bare NiSi(010), in the setting Pnma, whose b is the shortest axis", "series": ["Adsorption of CFx on bare NiSi(010), in the setting Pnma, whose b is the shortest axis, changing the number of F", "Adsorption of CF2 on bare silicides and aluminides, changing the compound"], "definition": "The energy of the slab with one adsorbate, less those of the relaxed clean slab and the free adsorbate, so that a negative one means binding. It has no zero-point, thermal or spin–orbit term.", "method": "Plane-wave PAW DFT, with a dipole correction and Gaussian smearing of 0.2 eV, extrapolated to none. r²SCAN+rVV10 relaxed the slabs at a cutoff of 570 eV with a shifted 2×2 mesh, and their energies are single points with a shifted 3×3 mesh. rev-vdW-DF2 and vdW-DF2 each relaxed the lowest structure and its references again, with no search of its own (so a looser form may be lower in it) and with the slab scaled to its own lattice, at 510 eV (570 for vdW-DF2). The free adsorbate is in a box, at Γ with 0.01 eV of smearing. The DFT code's cutoffs are the middle of a smooth edge, and its single points have its search for lower electronic states. The slab's runs have no spin.", "slab": "The slab was cut from the bulk crystal, with 5 atomic layers. The lowest 2 are held at the bulk's places. Its cell has 40 Ni and 40 Si, and one adsorbate on one side, which is 0.89 per nm².", "search": "The learned potential PET-MAD with D3 and another learned potential proposed poses from 208 starts and 24 further moves. DFT took a few steps in 13 trials, and went on to relax 6. The search was for the whole molecule, and didn't look for its reactions, whose products may lie much lower. Starts were put in contact, so a barrier may lie between the gas and a structure here.", "known_errors": "This sort of face wasn't checked against measurements. On others r²SCAN+rVV10 mostly bound small adsorbates too strongly, with mean errors of 23% for atoms, radicals and CO on bare metals, 31% for other molecules there and 41% on bare conducting compounds. Against the RPA on its own structures, on Cu, Ru, Mo and TiN, r²SCAN+rVV10 bound molecules more strongly by 0.42 eV on average (44%, in 38 cases), and atoms and radicals by 0.45 eV (12%, in 17). rev-vdW-DF2 did so by 21% and 13%. In 70 random cases, two searches that were at least as thorough as this one differed by over 0.05 eV in five (by up to 1.2 eV, or about 50%), and in a sixth only one of them found a minimum with the molecule whole. So a lower structure is missed in a few per cent or more. In 25 cases, 1.3 to 2 times the area moved the energy by 0.02 eV on average (1%), and 0.19 at most. On ten metallic faces two more held layers moved CO's and O's energies by 0.06 eV on average (2%), and by 0.13 at most.", "notes": ["This five-layer slab takes a (1×2) distortion of up to 0.5 Å, which is calculated and not a measured one, and an adsorbate can change it.", "The energies here count from a higher, metastable form."], "adsorption_energy_eV": {"r²SCAN+rVV10": -2.78, "rev-vdW-DF2": -2.6, "vdW-DF2": -2.2}, "agreement": "The 3 functionals agree on the sign. They span 0.58 eV, or 21% of r²SCAN+rVV10's value.", "lower_product_from_another_start": {"about": "So in r²SCAN+rVV10 the whole adsorbate is at best metastable. The barrier to this wasn't calculated and may be high, and other products may lie lower.", "binding": "It is split into CF (bonded to the surface's Ni and Si) and F (bonded to the surface's Si). Within the adsorbate 1 C–F bond opened. Within the slab 4 Ni–Si bonds opened.", "energy_from_the_same_zero_eV": {"r²SCAN+rVV10": -4.42, "rev-vdW-DF2": -4.16, "vdW-DF2": -3.9}}, "in_r²SCAN+rVV10": {"geometry": {"about": "A bond here is a distance within 0.4 Å of the sum of two covalent radii, or 0.3 Å with H.", "binding": "Its C is bonded to 2 Si of the surface. Within the slab 2 Ni–Si bonds opened.", "bonds_to_the_surface": {"adsorbate C (which had bonds to 2 F) to surface Si": {"ang": [1.99, 2.0], "bond_index_ICOBI": [0.78, 0.77]}}, "height_of_its_lowest_C_over_the_outermost_Ni_and_Si_ang": 1.37, "its_most_changed_bonds_free_and_adsorbed_ang": {"C–F": [[1.305, 1.414], [1.305, 1.352]]}, "angles_free_and_adsorbed_deg": {"at its bonded C": [[104.5], [105.5]]}, "largest_move_in_the_slab_but_for_H_ang": {"Si": 0.44}, "shortest_distance_to_its_periodic_images_ang": 9.09}, "parts_of_the_energy_eV": {"straining_the_slab": 0.25, "straining_the_adsorbate": 0.26, "joining_the_two_in_those_shapes": -3.29}, "rVV10's_term_within_the_whole_eV": -0.21, "bader_charges_e": {"net_on_the_adsorbate's_atoms": -1.32, "at_its_closest_bonds_before_and_after": {"adsorbate C (which had bonds to 2 F)": [1.37, 0.02], "surface Si": [0.27, 0.91]}}, "dipole_of_the_free_adsorbate_debye": 0.68, "work_function_clean_and_covered_eV": [4.81, 5.15], "vibrations": {"about": "Harmonic and unscaled. The slab is fixed but for atoms bonded to the adsorbate (unless 6.5 or more times as heavy as their partner), so some modes are partly the slab's. The zero-point change is with all of it fixed. The adsorbed list has only modes with over 12% of their kinetic energy on the adsorbate. Modes against the surface are rough, and those under 100 cm⁻¹ aren't listed.", "free_per_cm": [1214, 1086, 669], "adsorbed_per_cm": [1069, 878, 676, 572, 409, 375, 362, 314, 231, 178, 169, 116], "change_of_zero_point_energy_on_adsorption_eV": 0.07}, "other_relaxed_structures": [{"binding": "Its C is bonded to 1 Ni and 1 Si of the surface.", "closest_bonds": ["adsorbate C (which had bonds to 2 F) to surface Ni, 1.99 Å", "adsorbate C (which had bonds to 2 F) to surface Si, 1.89 Å"], "energy_from_the_same_zero_eV": -2.39}], "structure": {"about": "In Å, from the slab's nearest atom, with z along the outward normal.", "cell_ang": [[10.179, 0.0, 0.0], [0.0, 11.095, 0.0], [0.0, 0.0, 24.0]], "adsorbate": ["C -1.19 0.93 1.29", "F -1.96 -0.11 1.85", "F -0.69 1.62 2.35"], "nearest_atoms_of_the_slab": ["Si 0.00 0.00 0.00", "Si -2.29 2.02 0.03", "Ni -1.64 -1.62 -0.07", "Ni -1.47 0.63 -1.74", "Ni 0.96 3.48 -0.14", "Si -0.60 2.81 -1.62", "Si -4.95 -0.13 -0.03", "Ni -1.59 4.20 -0.19", "Ni -4.14 -2.25 -0.15", "Ni 1.07 1.30 -1.59", "Si -3.11 -0.91 -1.63", "Ni 3.57 4.17 -0.14", "Si 2.64 -3.61 -0.05", "Ni 0.91 -2.13 -0.16", "Si 0.17 5.60 -0.06"]}}, "as_the_other_functionals_relaxed_it": {"rev-vdW-DF2": {"lattice_longer_by_percent": 0.9, "binding": "Its C is bonded to 2 Si of the surface.", "bond_from_its_C_to_Si_ang": 2.0, "clean_slab's_largest_move_from_r²SCAN+rVV10's_scaled_one_ang": 0.5}, "vdW-DF2": {"lattice_longer_by_percent": 4.0, "binding": "Its C is bonded to 2 Si of the surface.", "bond_from_its_C_to_Si_ang": 2.01, "clean_slab's_largest_move_from_r²SCAN+rVV10's_scaled_one_ang": 0.5}}, "orbital_levels_from_the_vacuum_eV": {"about": "An empty level within 1.2 eV of the vacuum is left out.", "r²SCAN+rVV10": {"free_adsorbate": {"highest_filled": -7.59, "lowest_empty": -3.33}}}, "runs_below": "They are those on the slab with its adsorbate, and any that ran out of memory. The references' had like inputs, and are left out with their warnings. The first steps were stopped after six on purpose, which the DFT code can call a failure.", "run_times": ["relaxations with a learned potential, and not DFT (83 atoms): 23 s on one shared H100.", "search for poses with the learned potential PET-MAD-S 1.6.0 and D3 (83 atoms): 445 s on 16 vCPUs (Intel Xeon).", "r²SCAN+rVV10 first steps from several poses in the DFT code, 4 runs (83 atoms): 217 to 459 s each on 8 vCPUs (AMD EPYC).", "r²SCAN+rVV10 relaxation, 5 runs (83 atoms): 116 to 488 s each on 8 vCPUs (AMD EPYC, Intel Xeon).", "r²SCAN+rVV10 forces at displaced structures, for vibrations, in the DFT code (83 atoms): 1,535 s on 8 vCPUs (AMD EPYC).", "r²SCAN+rVV10 single point, 3 runs (83 atoms): 229 to 514 s each on 8 vCPUs (AMD EPYC, Intel Xeon).", "rev-vdW-DF2 relaxation, 2 runs (83 atoms): 77 to 122 s each on 8 vCPUs (AMD EPYC).", "rev-vdW-DF2 single point, 2 runs (83 atoms): 71 to 89 s each on 8 vCPUs (AMD EPYC).", "vdW-DF2 relaxation, 2 runs (83 atoms): 132 to 152 s each on 8 vCPUs (AMD EPYC).", "vdW-DF2 single point, 2 runs (83 atoms): 70 to 77 s each on 8 vCPUs (AMD EPYC)."]}